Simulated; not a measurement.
{"formula": "Sr5Mn5O13", "space_group": "P4/m", "property": "lattice thermal conductivity", "of": {"temperature_K": 600}, "method": {"name": "the phonons' Boltzmann equation with three-phonon, four-phonon and isotope scattering but none by spins, and wave-like tunnelling between branches, on forces from r²SCAN+U", "program": "The DFT code, phono3py 4.13 and FourPhonon 1.3, with our own scripts for the force constants", "known_error": "In our test of r²SCAN near 300 K on 7 crystals with such strongly damped phonons, it was typically a factor of 1.4 from the measured value, and mostly too low. None of those was a metal or a magnet, or held hydrogen."}, "notes": ["The conductivity is a mean over directions, for the perfect lattice as it is at 0 K, whether or not that survives to this temperature.", "The force constants were fitted to the forces in 32 randomly displaced supercells, with Born charges found by perturbation theory with PBEsol+U, on the crystal as relaxed in that, with a U of 3.9 eV on Mn.", "The strongest bonds set the cubic forces' share, which says little of a loosely held atom.", "The carriers' medians are weighted by the heat that each mode carries, and that of the free path needn't be the product of the other two. These medians follow whichever modes still carry the heat, so more scattering can raise them.", "Branches are counted from the lowest at each wavevector.", "The phonons' mesh has 275 wavevectors, and a listed mode's share of the heat is that of all its equivalent wavevectors together. The modes nearest Γ also stand for the longer waves that the mesh misses, so their shares, and those of the lowest frequencies, depend on the mesh.", "Tunnelling between branches is in the conductivity, and is left out of the shares of the heat and of the medians.", "The grains' walls are taken to scatter every phonon. The values by axis within one grain have the bulk crystal's tunnelling.", "An element's sites are numbered in the order in which the structure lists them.", "The heat capacity and the diffusivity too are the vibrations' alone.", "Wavevectors q are in the reciprocal axes of the conventional cell.", "The remaining notes are on the crystal's structure and ground state.", "In our tests on oxides, the gap in r²SCAN with a U missed measured ones by 0.5 eV on average, and was about as often too wide as too narrow.", "r²SCAN+U can choose the wrong magnetic order, or give one to a crystal that really has none."], "caution": "Some of these results are doubtful; see the notes after them.", "values": {"conductivity_W_per_m_K": 2.4, "conductivity_by_axis_W_per_m_K": {"a": 2.1, "b": 2.1, "c": 3.0}, "isotopically_pure_conductivity_W_per_m_K": 2.4, "conductivity_in_100_nm_grains_W_per_m_K": 2.1, "conductivity_by_axis_within_one_100_nm_grain_W_per_m_K": {"a": 1.8, "b": 1.8, "c": 2.7}, "frequency_below_which_heat_is_carried_in_100_nm_grains_cm-1": {"50%": 73, "90%": 348}, "percent_of_heat_by_the_lowest_three_branches_in_100_nm_grains": 60, "lattice_thermal_diffusivity_mm2_per_s": 0.75, "isochoric_heat_capacity_MJ_per_m3_K": 3.17, "heat_carriers": {"median_free_path_nm": 12, "median_speed_km_per_s": 3.5, "median_lifetime_ps": 3.6, "percent_of_heat_capacity_that_carries_half_the_heat": 0.46}, "frequency_below_which_heat_is_carried_cm-1": {"50%": 69, "90%": 305}, "percent_of_heat_by_frequency_cm-1": {"0 to 50": 34, "50 to 100": 34, "100 to 150": 8, "150 to 200": 4, "200 to 250": 6, "250 to 300": 4, "300 to 350": 2, "350 to 400": 3, "400 to 450": 1, "over 450": 5}, "percent_of_heat_by_branch": {"1": 22, "2": 23, "3": 22, "4": 2, "5": 1, "6": 1, "7 to 69": 30}, "modes_that_carry_the_most_heat": [{"branch": 3, "at": "q = (1/5, 0, 0)", "equivalent_wavevectors": 4, "frequency_cm-1": 48, "speed_km_per_s": 6.1, "lifetime_ps": 7.7, "percent_of_heat": 6.8}, {"branch": 3, "at": "q = (1/5, 0, 1/11)", "equivalent_wavevectors": 8, "frequency_cm-1": 74, "speed_km_per_s": 5.9, "lifetime_ps": 3.8, "percent_of_heat": 5.4}, {"branch": 1, "at": "q = (1/5, 0, 0)", "equivalent_wavevectors": 4, "frequency_cm-1": 31, "speed_km_per_s": 4.1, "lifetime_ps": 13, "percent_of_heat": 5.3}, {"branch": 2, "at": "q = (1/5, 0, 0)", "equivalent_wavevectors": 4, "frequency_cm-1": 33, "speed_km_per_s": 4.1, "lifetime_ps": 10, "percent_of_heat": 4.1}, {"branch": 2, "at": "q = (1/5, 0, 1/11)", "equivalent_wavevectors": 8, "frequency_cm-1": 45, "speed_km_per_s": 3.9, "lifetime_ps": 6.5, "percent_of_heat": 4.0}, {"branch": 3, "at": "q = (0, 0, 1/11)", "equivalent_wavevectors": 2, "frequency_cm-1": 56, "speed_km_per_s": 6.6, "lifetime_ps": 6.1, "percent_of_heat": 3.3}, {"branch": 3, "at": "q = (1/5, 1/5, 0)", "equivalent_wavevectors": 4, "frequency_cm-1": 70, "speed_km_per_s": 5.8, "lifetime_ps": 4.5, "percent_of_heat": 3.1}, {"branch": 1, "at": "q = (1/5, 0, 1/11)", "equivalent_wavevectors": 8, "frequency_cm-1": 42, "speed_km_per_s": 3.5, "lifetime_ps": 5.8, "percent_of_heat": 3.0}], "heat_capacity_weighted_anharmonic_linewidth_percent_of_frequency": 5.2, "cubic_forces_at_classical_thermal_displacements_percent_of_harmonic": 22, "four_phonon_percent_of_heat_carrying_phonons_scattering": 12, "tunnelling_percent_of_conductivity": 32}, "structure": {"cell": {"a": 8.622, "c": 3.812}, "sites": [["Sr", "1a", 0, 0, 0], ["Sr", "4j", 0.2177, 0.3846, 0], ["Mn", "1d", 0.5, 0.5, 0.5], ["Mn", "4k", 0.0985, 0.6942, 0.5], ["O", "1c", 0.5, 0.5, 0], ["O", "4j", 0.0877, 0.6677, 0], ["O", "4k", 0.0981, 0.2136, 0.5], ["O", "4k", 0.2901, 0.5728, 0.5]], "relaxed_in": "r²SCAN+U (U = 1.7 eV on Mn)", "starting_structure": "a measured one from the Crystallography Open Database"}, "ground_state": {"method": "r²SCAN+U", "program": "dft", "energy_above_hull_meV_per_atom": 4, "magnetic_order": "antiferromagnetic"}, "notes_on_the_results": {"notes": ["The forces are those of the antiferromagnetic state that was calculated, at 0 K. Its spins or orbitals then have less symmetry than the crystal, so the fit averages the force constants over their domains, and misses the harmonic forces by 1.2%. Heat that the spins carry is left out, and so is their scattering of phonons. That scattering would lower the lattice's part, above all where the spins are disordered. In our test at 300 K, MnF₂, MnO and MnTe, and NiO and Fe₂O₃ with a U, came out at 0.7 to 1.4 times their measured conductivities, but Cr₂O₃ at 3.4 times.", "The conductivity would be 10% higher without four-phonon scattering, and unchanged in the relaxation-time approximation.", "Our own correction for the longest sound waves, which phono3py's mesh samples poorly, gives 12% of the conductivity.", "Tunnelling isn't calculated again for the mean values without four-phonon scattering, with one isotope of each element and in grains, but is held at 0.75 W/(m K).", "By the fitted force constants, the lowest optical mode at Γ is 95 cm⁻¹, moving the atoms mostly along c, with 97% of its kinetic energy on Sr (88% on Sr1); and the lowest mode of the waves that double the cell, at X, is 67 cm⁻¹, moving the atoms mostly perpendicular to c, with 55% of its kinetic energy on Sr (55% on Sr2), 25% on Mn (17% on Mn2) and 20% on O.", "At 600 K its phonons are strongly damped. Heat then also shifts their frequencies, which is left out, and can change the value by a third or more.", "A separate calculation of its harmonic spectrum, by frozen waves, found no imaginary mode at its own wavevectors."]}, "run_times": {"this_property": ["Drawing of randomly displaced supercells: 3 s on 4 vCPUs (AMD EPYC).", "r²SCAN+U single point, 36 runs (spin-polarised): from 70 s (138 atoms, 4 k-points) to 12 min (230 atoms, 9 k-points) on 16 vCPUs (AMD EPYC), summing to 2.1 h.", "PBEsol+U single point, 4 runs (46 atoms, spin-polarised): from 14 s (18 k-points) to 43 s (128 k-points) on 16 vCPUs (AMD EPYC), summing to 1.7 min.", "PBEsol+U search for the lowest filling of the orbitals (46 atoms, 9 k-points, spin-polarised, light settings): 18 s on 4 vCPUs (AMD EPYC).", "PBEsol+U relaxation (46 atoms, 32 k-points, spin-polarised, 6 steps): 49 s on 16 vCPUs (AMD EPYC).", "PBEsol+U single point with band energies, 2 runs (46 atoms, 75 k-points, spin-polarised): 73 s (bands at 29 k-points) and 78 s (bands at 48 k-points) on 16 vCPUs (AMD EPYC).", "PBEsol+U DFPT permittivity and Born charges with their ground state (46 atoms, 45 k-points, 128-point k-mesh for the field's response in a reduced basis, spin-polarised): 21 min on 32 vCPUs (Intel Xeon).", "phono3py and FourPhonon, phonon Boltzmann transport with three-phonon scattering and randomly sampled four-phonon processes, after a fit of force constants to given forces (23 atoms, 275 three-phonon q-points): 4.0 min on 16 vCPUs (AMD EPYC).", "Together these used 47 vCPU-hours."]}}